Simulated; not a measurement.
{"formula": "CeRu2Ge2", "space_group": "I4/mmm", "property": "electric field gradients and quadrupole couplings", "method": {"name": "r²SCAN", "program": "dft", "known_error": "In our tests on 74 crystals, none a known magnet or with a U, 83 quadrupole couplings lay typically 10% from the measured ones, but small ones can be far off, and in four salts with nearly degenerate d orbitals Fe's Mössbauer splittings were mostly 1.6 to 3 times too large."}, "notes": ["The gradients are for atoms at rest. Vzz is the tensor's principal value of largest size. A coupling is the size of eQVzz/h, for the isotope's tabulated quadrupole moment Q (Stone, IAEA, INDC(NDS)-0833, 2021).", "Spin–orbit coupling is left out, which can move the gradients at and beside Ce. In our tests it moved some heavy elements' by next to nothing, and Bi's in Bi₂Se₃ by over half.", "The gradients are those of the magnetic state, whose order, uneven filling of the orbitals or slight distortion can give a site a gradient or an asymmetry that the structure's symmetry forbids. Where it makes a site's atoms differ, the largest is given. An NQR line leaves out the hyperfine field of that order, which would split it.", "The remaining notes are on the crystal's structure and ground state.", "r²SCAN leaves the 4f electron of trivalent Ce at the Fermi level, which can make an insulator a metal. A partly filled 4f shell has several states in r²SCAN, and a calculation can end in one that is up to 0.1 eV per atom above the lowest.", "r²SCAN can give a metal moments that are too large, or that the real one lacks, and can choose the wrong order."], "caution": "Some of these results are doubtful; see the notes after them.", "values": {"sites": {"Ce": {"Vzz_1e21_V_per_m2": null}, "Ru": {"Vzz_1e21_V_per_m2": 3.24, "asymmetry": 0.0, "isotope": "101Ru", "quadrupole_coupling_size_MHz": 36.0, "highest_NQR_line_MHz": 10.8}, "Ge": {"Vzz_1e21_V_per_m2": 7.45, "asymmetry": 0.0, "Vzz_axis": "along c (towards a neighbouring Ge)", "isotope": "73Ge", "quadrupole_coupling_size_MHz": 35.3, "highest_NQR_line_MHz": 5.88}}}, "structure": {"cell": {"a": 4.283, "c": 9.952}, "sites": [["Ce", "2a", 0, 0, 0], ["Ru", "4d", 0, 0.5, 0.25], ["Ge", "4e", 0, 0, 0.3662]], "relaxed_in": "r²SCAN", "starting_structure": "a calculated one from the Materials Project"}, "ground_state": {"method": "r²SCAN", "program": "dft", "energy_above_hull_meV_per_atom": 0, "magnetic_order": "ferromagnetic"}, "notes_on_the_results": {"notes": ["In 10²¹ V/m², Vzz comes out as −17.1 (asymmetry 0.00) at Ce. That isn't given as a value, since the f shell may be partly filled, and this calculation can't be relied on for which of its orbitals are filled.", "By Löwdin's projections, Ge's p orbital along the axis of Vzz holds 0.90 electrons, and the two across it 0.98 each on average. These counts move charge from anions to cations, so they compare only between sites with like neighbours, and to about 0.03 electron. In our tests an imbalance of under 0.2 electron followed the gradient poorly.", "At Ru, a coarser mesh of k-points may change the gradient by up to a quarter, or by 0.04 × 10²¹ V/m² where it is small."]}, "run_times": {"this_property": ["r²SCAN single point with electric field gradients (5 atoms, 4,500 k-points, spin-polarised): 87 s on 16 vCPUs (Intel Xeon).", "r²SCAN single point with electric field gradients (5 atoms, 2,025 k-points, spin-polarised): 84 s on 4 vCPUs (Intel Xeon).", "r²SCAN single point (5 atoms, 1,024 k-points, spin-polarised): 4.2 min on 4 vCPUs (Intel Xeon).", "Together these used 45 vCPU-minutes."]}}